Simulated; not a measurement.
{"formula": "Ca8Pd2Al", "space_group": "C2/m", "property": "electric field gradients and quadrupole couplings", "method": {"name": "r²SCAN", "program": "our DFT code", "known_error": "In our tests on 74 crystals, 83 quadrupole couplings of various elements lay typically 10% from the measured ones, and within 25% four times in five, though small ones can be far off."}, "notes": ["The gradients are for atoms at rest. Vzz is the tensor's principal value of largest size. A coupling is the size of eQVzz/h, for the isotope's tabulated quadrupole moment Q (Stone, IAEA, INDC(NDS)-0833, 2021). A site's number counts its element's sites in the structure's order.", "The gradient at Pd is what is left of large parts that cancel. In our repeats of gradients over 0.3 × 10²¹ V/m² that passed our other checks, our DFT code's and VASP's sizes differed by over a quarter at 3 of 36 sites of Pd and 12 of 55 of Pt."], "caution": "Some of these results are doubtful; see the notes after them.", "structure": {"cell": {"a": 9.174, "b": 13.534, "c": 5.69, "beta": 104.23}, "sites": [["Ca", "4g", 0, 0.2412, 0], ["Ca", "4i", 0.3736, 0, 0.193], ["Ca", "8j", 0.1936, 0.1308, 0.5803], ["Pd", "4h", 0, 0.3164, 0.5], ["Al", "2a", 0, 0, 0]], "relaxed_in": "r²SCAN", "starting_structure": "a calculated one from the Alexandria database"}, "values": {"sites": {"Ca1": {"Vzz_1e21_V_per_m2": 3.0, "asymmetry": 0.46, "isotope": "43Ca", "quadrupole_coupling_size_MHz": 2.96, "highest_NQR_line_MHz": 0.621}, "Ca2": {"Vzz_1e21_V_per_m2": 2.36, "asymmetry": 0.74, "isotope": "43Ca", "quadrupole_coupling_size_MHz": 2.33, "highest_NQR_line_MHz": 0.471}, "Ca3": {"Vzz_1e21_V_per_m2": 1.6, "asymmetry": 0.79, "isotope": "43Ca", "quadrupole_coupling_size_MHz": 1.58, "highest_NQR_line_MHz": 0.317}, "Pd": {"Vzz_1e21_V_per_m2": -2.02, "asymmetry": 0.16, "isotope": "105Pd", "quadrupole_coupling_size_MHz": 32.2, "highest_NQR_line_MHz": 9.62}, "Al": {"Vzz_1e21_V_per_m2": -0.4, "asymmetry": 0.71, "Vzz_axis": "along b (towards a neighbouring Ca)", "isotope": "27Al", "quadrupole_coupling_size_MHz": 1.43, "highest_NQR_line_MHz": 0.397}}}, "ground_state": {"method": "r²SCAN", "program": "our DFT code", "energy_above_hull_meV_per_atom": 69, "magnetic_order": "none"}, "notes_on_the_results": {"notes": ["By Löwdin's projections, Al's p orbital along the axis of Vzz holds 0.99 electrons, and the two across it 1.00 each on average. These counts move charge from anions to cations, so they compare only between sites with like neighbours, and to about 0.03 electron. In our tests an imbalance of under 0.2 electron followed the gradient poorly.", "At Ca1, Ca2, Ca3 and Pd, a coarser mesh of k-points may change the gradient by up to a quarter, or by 0.04 × 10²¹ V/m² where it is small."]}, "run_times": {"this_property": ["Our DFT code, r²SCAN single point with electric field gradients, 2 runs (11 atoms): 11 s (288 k-points) and 21 s (588 k-points) on 16 vCPUs (AMD EPYC).", "Our DFT code, r²SCAN single point (11 atoms, 288 k-points): 21 s on 16 vCPUs (AMD EPYC).", "Together these used 14 vCPU-minutes."]}}